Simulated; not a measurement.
{"series": "The ions of HfCp2(NH2)ₙ, in the gas", "what_changes": "the number of NH2 ligands, n", "about": "These values are gathered from the members' own records, and the series may have further members that aren't given here. A pair of members is compared in the methods that have both. The methods disagree on it if two put it in opposite orders, each by more than any stated margin, and it's otherwise too close to tell if one is within that margin. Signs are counted likewise. A percentage is null where the mean size is within the margin. Agreement between methods doesn't show that they're right.", "quantities": [{"quantity": "the vertical ionisation energy, in eV", "methods_and_checks": ["Single points in PySCF, in a triple-zeta basis with diffuse functions (quadruple zeta for CCSD(T)), on ωB97X-D3(BJ) structures, with a shared spin–orbit shift and, unless the value is vertical, zero-point energy. A member may never have been made. The check that follows covers only the members that are marked as within it. On 24 measured vertical ionisation energies of transition metals' compounds (d⁰ and d¹⁰ halides and oxides, metallocenes and two carbonyls), ωB97M-V is off by a mean of 0.22 eV (2.3%), which passes the limit of 5% that was set beforehand, as do its trends."], "members": [{"member": "HfCp2", "note": "The singlet of HfCp2 lies too close to its triplet to be sure of its spin.", "ωB97M-V": 5.37, "PBE0-D3(BJ)": 5.5, "r²SCAN-D4": 5.61, "B2GP-PLYP-D3(BJ)": 5.45}, {"member": "HfCp2(NH2)", "ωB97M-V": 5.29, "PBE0-D3(BJ)": 5.34, "r²SCAN-D4": 5.43, "B2GP-PLYP-D3(BJ)": 5.27}, {"member": "HfCp2(NH2)2", "ωB97M-V": 7.59, "PBE0-D3(BJ)": 7.19, "r²SCAN-D4": 7.02, "B2GP-PLYP-D3(BJ)": 7.43}], "agreement": {"margin": 0.05, "all methods": {"on_each_member's_sign": {"agree": 3, "disagree": 0}, "on_each_pair's_order": {"agree": 3, "disagree": 0}}, "PBE0-D3(BJ) against ωB97M-V": {"on_each_member's_sign": {"agree": 3, "disagree": 0}, "on_each_pair's_order": {"agree": 3, "disagree": 0}, "mean_difference": -0.0733, "mean_absolute_difference_as_percent_of_the_mean_size": 3.2, "mean_absolute_difference_in_changes_between_members_as_percent_of_their_mean_size": 23.0}, "r²SCAN-D4 against ωB97M-V": {"on_each_member's_sign": {"agree": 3, "disagree": 0}, "on_each_pair's_order": {"agree": 3, "disagree": 0}, "mean_difference": -0.0633, "mean_absolute_difference_as_percent_of_the_mean_size": 5.2, "mean_absolute_difference_in_changes_between_members_as_percent_of_their_mean_size": 35.2}, "B2GP-PLYP-D3(BJ) against ωB97M-V": {"on_each_member's_sign": {"agree": 3, "disagree": 0}, "on_each_pair's_order": {"agree": 3, "disagree": 0}, "mean_difference": -0.0333, "mean_absolute_difference_as_percent_of_the_mean_size": 1.4, "mean_absolute_difference_in_changes_between_members_as_percent_of_their_mean_size": 10.4}}}, {"quantity": "the adiabatic ionisation energy, in eV", "methods_and_checks": ["Single points in PySCF, in a triple-zeta basis with diffuse functions (quadruple zeta for CCSD(T)), on ωB97X-D3(BJ) structures, with a shared spin–orbit shift and, unless the value is vertical, zero-point energy. A member may never have been made. Each ion has the lowest form that any start reached. Other isomers weren't searched for, and may lie lower. The check that follows covers only the members that are marked as within it. On 23 measured adiabatic ionisation energies of transition metals' compounds (small oxides, carbonyls, Cp compounds and three monofluorides), ωB97M-V is off by a mean of 0.22 eV (2.9%), which passes the limit of 5% that was set beforehand, as do its trends."], "members": [{"member": "HfCp2", "note": "The singlet of HfCp2 lies too close to its triplet to be sure of its spin.", "ωB97M-V": 5.23, "PBE0-D3(BJ)": 5.31, "r²SCAN-D4": 5.39, "B2GP-PLYP-D3(BJ)": 5.29}, {"member": "HfCp2(NH2)", "ωB97M-V": 5.27, "PBE0-D3(BJ)": 5.3, "r²SCAN-D4": 5.4, "B2GP-PLYP-D3(BJ)": 5.26}, {"member": "HfCp2(NH2)2", "ωB97M-V": 7.27, "PBE0-D3(BJ)": 6.99, "r²SCAN-D4": 6.93, "B2GP-PLYP-D3(BJ)": 7.18}], "agreement": {"margin": 0.05, "all methods": {"on_each_member's_sign": {"agree": 3, "disagree": 0}, "on_each_pair's_order": {"agree": 2, "disagree": 0, "too_close_to_tell": 1}}, "PBE0-D3(BJ) against ωB97M-V": {"on_each_member's_sign": {"agree": 3, "disagree": 0}, "on_each_pair's_order": {"agree": 2, "disagree": 0, "too_close_to_tell": 1}, "mean_difference": -0.0567, "mean_absolute_difference_as_percent_of_the_mean_size": 2.2, "mean_absolute_difference_in_changes_between_members_as_percent_of_their_mean_size": 17.6}, "r²SCAN-D4 against ωB97M-V": {"on_each_member's_sign": {"agree": 3, "disagree": 0}, "on_each_pair's_order": {"agree": 2, "disagree": 0, "too_close_to_tell": 1}, "mean_difference": -0.0167, "mean_absolute_difference_as_percent_of_the_mean_size": 3.5, "mean_absolute_difference_in_changes_between_members_as_percent_of_their_mean_size": 24.5}, "B2GP-PLYP-D3(BJ) against ωB97M-V": {"on_each_member's_sign": {"agree": 3, "disagree": 0}, "on_each_pair's_order": {"agree": 2, "disagree": 0, "too_close_to_tell": 1}, "mean_difference": -0.0133, "mean_absolute_difference_as_percent_of_the_mean_size": 0.9, "mean_absolute_difference_in_changes_between_members_as_percent_of_their_mean_size": 7.4}}}, {"quantity": "the adiabatic electron affinity, in eV", "methods_and_checks": ["Single points in PySCF, in a triple-zeta basis with diffuse functions (quadruple zeta for CCSD(T)), on ωB97X-D3(BJ) structures, with a shared spin–orbit shift and, unless the value is vertical, zero-point energy. A member may never have been made. Each ion has the lowest form that any start reached. Other isomers weren't searched for, and may lie lower. The check that follows covers only the members that are marked as within it. On 36 measured adiabatic electron affinities of transition metals' compounds (mostly oxides and carbonyls, with only two halides), ωB97M-V is off by a mean of 0.20 eV (9.8%), which passes the limit of 12% that was set beforehand, as do its trends."], "members": [{"member": "HfCp2", "note": "HfCp2⁻ holds its electron so weakly that more diffuse functions might bind it markedly more. The singlet of HfCp2 lies too close to its triplet to be sure of its spin.", "ωB97M-V": 0.09, "PBE0-D3(BJ)": 0.3, "r²SCAN-D4": 0.37, "B2GP-PLYP-D3(BJ)": 0.19}, {"member": "HfCp2(NH2)", "note": "The lowest form found of HfCp2(NH2)⁻ doesn't hold its electron in ωB97M-V."}, {"member": "HfCp2(NH2)2", "note": "In ωB97M-V the anion lies above the neutral and a free electron, so it's at best metastable. HfCp2(NH2)2⁻ holds its electron so weakly that more diffuse functions might bind it markedly more.", "ωB97M-V": -0.69, "PBE0-D3(BJ)": -0.62, "r²SCAN-D4": -0.57, "B2GP-PLYP-D3(BJ)": -0.7}], "agreement": {"margin": 0.05, "all methods": {"on_each_member's_sign": {"agree": 2, "disagree": 0}, "on_each_pair's_order": {"agree": 1, "disagree": 0}}, "PBE0-D3(BJ) against ωB97M-V": {"on_each_member's_sign": {"agree": 2, "disagree": 0}, "on_each_pair's_order": {"agree": 1, "disagree": 0}, "mean_difference": 0.14, "mean_absolute_difference_as_percent_of_the_mean_size": 35.9, "mean_absolute_difference_in_changes_between_members_as_percent_of_their_mean_size": 17.9}, "r²SCAN-D4 against ωB97M-V": {"on_each_member's_sign": {"agree": 2, "disagree": 0}, "on_each_pair's_order": {"agree": 1, "disagree": 0}, "mean_difference": 0.2, "mean_absolute_difference_as_percent_of_the_mean_size": 51.3, "mean_absolute_difference_in_changes_between_members_as_percent_of_their_mean_size": 20.5}, "B2GP-PLYP-D3(BJ) against ωB97M-V": {"on_each_member's_sign": {"agree": 2, "disagree": 0}, "on_each_pair's_order": {"agree": 1, "disagree": 0}, "mean_difference": 0.045, "mean_absolute_difference_as_percent_of_the_mean_size": 14.1, "mean_absolute_difference_in_changes_between_members_as_percent_of_their_mean_size": 14.1}}}, {"quantity": "the peak of the total cross section for ionisation by electrons, in Å²", "methods_and_checks": ["The binary-encounter-Bethe (BEB) model, on PySCF's Hartree–Fock orbitals with its threshold moved to DFT's ionisation energy, or on G₀W₀'s levels from ωB97X-D3(BJ). Both have core potentials beyond Ne. On 1 measured peak cross section of a transition metal's compound, BEB on Hartree–Fock's levels is off by 0.30 Å² (2.0%), but that is too few to judge."], "members": [{"member": "HfCp2", "note": "The singlet of HfCp2 lies too close to its triplet to be sure of its spin.", "BEB on Hartree–Fock's levels": 27.5, "BEB on G₀W₀'s levels": 31.4}, {"member": "HfCp2(NH2)", "BEB on Hartree–Fock's levels": 29.4, "BEB on G₀W₀'s levels": 33.6}, {"member": "HfCp2(NH2)2", "BEB on Hartree–Fock's levels": 31.1, "BEB on G₀W₀'s levels": 35.7}], "agreement": {"BEB on G₀W₀'s levels against BEB on Hartree–Fock's levels": {"on_each_member's_sign": {"agree": 3, "disagree": 0}, "on_each_pair's_order": {"agree": 3, "disagree": 0}, "mean_difference": 4.23, "mean_absolute_difference_as_percent_of_the_mean_size": 14.4, "mean_absolute_difference_in_changes_between_members_as_percent_of_their_mean_size": 19.4}}}, {"quantity": "the mean static electronic polarisability, in Å³", "methods_and_checks": ["ωB97M-V without its VV10 term, in PySCF, with all electrons in x2c-TZVPPall and diffuse functions. The polarisability is the electronic part alone, from the dipole in small static fields. The check that follows covers only the members that are marked as within it. On 16 measured polarisabilities (of hydrides, halides, three metallocenes and OsO4), ωB97M-V is off by a mean of 0.31 Å³ (3.6%), which passes the limit of 6% that was set beforehand, as do its trends."], "members": [{"member": "HfCp2", "note": "The singlet of HfCp2 lies too close to its triplet to be sure of its spin.", "ωB97M-V": 23.3}, {"member": "HfCp2(NH2)", "ωB97M-V": 22.4}, {"member": "HfCp2(NH2)2", "ωB97M-V": 23.3}]}]}